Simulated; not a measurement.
{"formula": "K2HfF6", "space_group": "C2/c", "property": "dielectric response", "method": {"name": "r²SCAN perturbation theory, at 0 K", "program": "dft", "known_error": "In our tests against measurements, in r²SCAN, electronic permittivities under 5, in transition metals' compounds, were typically 10% off (4 crystals), and static ones under 20 were 4% off (85, mostly measured at room temperature)."}, "notes": ["The indices and the reflectance, at normal incidence, hold well below the gap and above the vibrations, and the polarisability is by Clausius and Mossotti's relation. A single permittivity is a mean over directions, and the single index and the reflectance follow from the mean electronic permittivity. The principal indices are listed lowest first, and the birefringence is their spread.", "Tensors have x along a and y in the plane of a and b, and a Born tensor is that of the atom at its site's listed position, with a row for each direction of the field. An element's sites are numbered in the structure's order.", "The listed frequencies are harmonic, at Γ and transverse, with each degenerate set given once. Stability away from Γ wasn't calculated.", "The values leave out spin–orbit coupling.", "The remaining notes are on the crystal's structure and ground state.", "The gap of a halide in r²SCAN is typically 25 to 35% too narrow, by our tests."], "structure": {"cell": {"a": 6.552, "b": 11.387, "c": 6.87, "beta": 90.95}, "sites": [["K", "8f", 0.021, 0.1561, 0.0024], ["Hf", "4e", 0, 0.4516, 0.25], ["F", "8f", 0.0337, 0.4011, 0.954], ["F", "8f", 0.1899, 0.3062, 0.2766], ["F", "8f", 0.2095, 0.0132, 0.2801]], "relaxed_in": "r²SCAN", "starting_structure": "a calculated one from the Materials Project"}, "values": {"static_permittivity": 7.75, "electronic_permittivity": 2.22, "ionic_permittivity": 5.53, "refractive_index": 1.49, "principal_refractive_indices": [1.477, 1.484, 1.505], "birefringence": 0.027, "reflectance_below_the_gap": 0.039, "electronic_polarisability_Å3_per_formula_unit": 8.82, "static_permittivity_tensor": [[8.02, 0, 1.69], [0, 5.95, 0], [1.69, 0, 9.27]], "electronic_permittivity_tensor": [[2.23, 0, -0.03], [0, 2.18, 0], [-0.03, 0, 2.23]], "born_charges_e": [{"site": "K", "mean": 1.22, "tensor": [[1.26, -0.04, -0.02], [-0.04, 1.23, 0.07], [-0.02, 0.04, 1.16]]}, {"site": "Hf", "mean": 4.4, "tensor": [[4.42, 0, -0.16], [0, 4.03, 0], [-0.14, 0, 4.74]]}, {"site": "F1", "mean": -1.16, "tensor": [[-0.66, 0.07, 0.03], [0.07, -1.04, 0.24], [0.04, 0.25, -1.77]]}, {"site": "F2", "mean": -1.13, "tensor": [[-1.17, 0.38, -0.05], [0.37, -1.35, 0.05], [-0.04, 0.05, -0.86]]}, {"site": "F3", "mean": -1.14, "tensor": [[-1.65, 0.36, 0.11], [0.32, -0.86, -0.04], [0.09, -0.01, -0.89]]}], "infrared_active_frequencies_cm-1": [73, 89, 97, 111, 124, 135, 165, 177, 181, 198, 201, 235, 277, 294, 307, 317, 326, 358, 373, 386, 396, 428, 439, 549], "permittivity_that_each_adds": [1.44, 0.0, 0.05, 0.08, 0.02, 0.53, 0.61, 0.11, 1.11, 0.0, 0.15, 0.13, 0.23, 0.21, 0.01, 0.1, 0.05, 0.09, 0.12, 0.04, 0.12, 0.28, 0.03, 0.0], "other_optical_frequencies_cm-1": [50, 84, 95, 112, 114, 141, 144, 149, 155, 158, 166, 171, 211, 228, 243, 264, 288, 312, 344, 373, 378, 392, 426, 430, 443, 453, 528], "highest_polar_longitudinal_frequency_cm-1": 549}, "measured": ["Measured: refractive index 1.461 (monoclinic, single crystal, greatest principal value).", "Measured: refractive index 1.449 (monoclinic, single crystal, least principal value)."], "ground_state": {"method": "r²SCAN", "program": "dft", "energy_above_hull_meV_per_atom": 0, "magnetic_order": "none"}, "notes_on_the_results": {"notes": ["Of the 5.53 that the ions add to the mean permittivity, 1.44 comes from the vibration at 73 cm⁻¹ (kinetic energy 58% F and 39% K), 1.11 from that at 181 cm⁻¹ (80% F and 11% K) and 0.61 from that at 165 cm⁻¹ (50% K and 41% F). The polar vibrations' mean frequency, weighted by what each adds and taken over inverse squares, is 120 cm⁻¹.", "The lowest optical vibration's kinetic energy is 66% F, 18% Hf and 16% K, and the highest one's 100% F.", "The structure's symmetry forbids piezoelectricity."]}, "run_times": {"this_property": ["r²SCAN DFPT Γ-point phonons, permittivity and Born charges with their ground state (18 atoms, 36 k-points, further k-points of its own for the field's response): 24 s on 16 vCPUs (AMD EPYC)."]}}